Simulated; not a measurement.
{"fragment": "N", "formula": "N", "face": "θ-CuAl₂(001)", "about": "Part of a network of reactions for the thermal atomic layer deposition of CuAl2 on itself. The slab was cut from the crystal at rev-vdW-DF2's lattice (a = 6.044, c = 4.870 Å), and is 7.1 Å thick, with its lowest 55% of atoms held and Al outermost. In rev-vdW-DF2 it had the lowest surface energy of 29 endings of 9 low-index faces that aren't polar, each in its smallest cell, at chemical potentials midway between those of the film's equilibria with its two neighbouring solids. In rev-vdW-DF2's tests of this slab with Cl, CO and an adatom, a finer k-mesh than the energies' moved an energy of adsorption by up to 0.07 eV (5.8%), a wider cell (where the site was the same) by 0.02 eV (1.8%), and more held layers by 0.10 eV (8.0%), where the percentages are of those energies' mean size. The film is taken to be this form of the crystal, though it may grow in another, or be amorphous.", "method": "Plane-wave PAW DFT. rev-vdW-DF2 made the structures and vibrations, from starts that learned potentials proposed, and r²SCAN+rVV10, optB88-vdW and RPBE are single points on those structures. optB88-vdW is close kin to rev-vdW-DF2, so their agreement shows little, and RPBE has no dispersion, so it binds large fragments too weakly. A star marks what is adsorbed. Each fragment is alone in its cell on a clean face, where a film that grows is crowded and rough. Energies are electronic, with no zero-point energy unless they say so. The slab is Al64Cu24, with its lowest 48 atoms held, in a cell of 1.46 nm² by 22.5 Å, with a dipole correction. Its k-mesh is 3×3 for structures and 3×3 for energies, which are extrapolated from a Gaussian smearing of 0.2 eV. Each energy had a search for lower electronic states. rev-vdW-DF2's also tested for a magnet, and the other methods have spin only where it found one. Free molecules and solids were relaxed in rev-vdW-DF2 too, in cells and meshes of their own, and each method has one cutoff for them and the slab. Atoms count as bonded within 1.22 times the sum of their covalent radii plus 0.1 Å, and hollows of different stacking aren't told apart. Wavenumbers are with the slab held still, so by the reduced mass the stretch of a bond to one of its atoms is too low, by up to about half where that atom is much the lighter.", "search": "The learned potential PET-MAD relaxed 32 starts, which were made by docking it at random sites. Another learned potential relaxed 48 more starts. DFT relaxed 2 of the proposed structures.", "known_errors": ["Against 9 binding energies of H, O and small molecules on Ru, Rh and Ir, derived from measurements, the mean absolute error was 0.33 eV (29% of the mean size) in rev-vdW-DF2, 0.49 (43%) in r²SCAN+rVV10, 0.33 (29%) in optB88-vdW and 0.29 (25%) in RPBE. In rev-vdW-DF2, all of them were too strong. RPBE's error is mostly that of NH₃ and two alkanes, which it binds too weakly or not at all. In rev-vdW-DF2, 7 differences between them of over 0.2 eV (0.61 on average) were 25% off, and 100% had the right sign. So rev-vdW-DF2 missed our pass mark (0.2 eV and 25%, with differences under 50% off and 85% right in sign). Trends between faces are barely tested. No measured case had a halogen, a precursor or a large ligand, or was on Mo or a compound.", "A random 75 early fragments were searched again, about three times as hard and from another seed. In rev-vdW-DF2 that found a state over 0.1 eV lower (3% of a mean formation energy) in 6 of them, by at most 0.8 eV. The larger ones among them had had about 50 to 65 starts on PET-MAD, where later ones have 112."], "formation_energy_eV": {"reaction": "NH3(g) → N* + 1.5 H2(g)", "rev-vdW-DF2": -0.66, "r²SCAN+rVV10": -0.62, "optB88-vdW": -0.86, "RPBE": -0.34, "range": "0.52 eV, 84% of their mean size (0.24 eV without RPBE)", "signs": "agree"}, "in_rev-vdW-DF2": {"bonded": "N to 3 Al", "bonds_to_the_slab_Å": {"N1–Al(s)": [1.84, 1.84, 1.89]}, "bader_charge_e": -2.3, "work_function_eV": {"clean": 4.06, "with_it": 4.17}, "largest_move_of_a_slab_atom_Å": 0.66, "wavenumbers_cm-1": "450 513 601", "poses_and_their_eV_above_it_on_the_structures_mesh": [["N to 3 Al", 0.0], ["N to 3 Al and 1 Cu", 0.86]], "structure_Å": "N1 0.00 0.00 1.04; Al(s) 1.51 -0.59 0.16; Al(s) -1.24 -1.24 0.35; Al(s) -0.58 1.50 0.16"}, "run_times": ["a search for a fragment's poses with the learned potential PET-MAD (89 atoms): 91 s on 16 vCPUs (AMD EPYC).", "relaxations with a learned potential, and not DFT (89 atoms): 9 s on one shared H100.", "rev-vdW-DF2 relaxation of a slab, 3 runs (88 to 89 atoms): 45 to 109 s each on 16 vCPUs (AMD EPYC).", "rev-vdW-DF2 single point on a slab, with a search for lower electronic states, 3 runs (88 to 89 atoms): 23 to 324 s each on 16 vCPUs (AMD EPYC).", "r²SCAN+rVV10 single point on a slab, with a search for lower electronic states, 2 runs (88 to 89 atoms): 96 to 203 s each on 16 vCPUs (AMD EPYC).", "optB88-vdW single point on a slab, with a search for lower electronic states, 2 runs (88 to 89 atoms): 29 to 64 s each on 16 vCPUs (AMD EPYC).", "RPBE single point on a slab, with a search for lower electronic states, 2 runs (88 to 89 atoms): 28 to 46 s each on 16 vCPUs (AMD EPYC).", "rev-vdW-DF2 force constants of an adsorbate by finite differences in the DFT code (89 atoms): 142 s on 16 vCPUs (AMD EPYC)."]}